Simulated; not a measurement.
{"material": "amorphous Zr₉₁La₉ oxide", "nominal_atomic_percent": {"La": 3.05, "O": 66.16, "Zr": 30.8}, "how_its_cells_were_made": "The learned potential PET-MAD-S 1.6 cooled 6 melts of about 100 atoms (starting temperature 3700 to 4300 K) at 82 to 250 K/ps, with its pressure corrected to DFT's, to 45% of their starting temperature, and then to 300 K in a few ps. VASP, in r²SCAN+rVV10 without spin, then relaxed each glass's atoms and volume at 0 K. Springs kept the hot anions from pairing. So fast a quench leaves more disorder than a real glass has, and the composition may really crystallise or unmix.", "cells": 6, "density": {"method": "The volume that VASP's r²SCAN+rVV10 gave after the learned potential's quench.", "known_error": "It was 4% from the measured density (root mean square) in 45 oxide glasses and dense films.", "g_per_cm3": 5.63}, "thermal_conductivity": {"method": "Calculated by the harmonic theory of Allen and Feldman, in r²SCAN+rVV10 without spin, by our plane-wave PAW DFT code. That relaxed each cell's atoms again at its volume, to 0.003 eV/Å, and found its force constants by perturbation theory, at 500 eV and Γ. They were interpolated to 4×4×4 wavevectors, with the long-ranged forces of the Born charges. A mode's diffusivity sums its couplings to the others by the heat flux, and we gave that sum's delta function a Gaussian's standard deviation of 1.1 meV, which is four spacings of the lower half of the modes. The modes have Bose–Einstein statistics, and the structure is frozen at every temperature. Anharmonicity, the long free paths of sound waves, any electrons' heat and a film's interfaces are left out.", "known_error": "It usually reads low, and it failed its check on films. For about 55 bulk oxide glasses at room temperature, it gave a median 0.8 of the measured value, and 0.65 to 1.1 for eight in ten. About a quarter of those were measured as diffusivities, which we multiplied by our own heat capacities. For 19 oxide and nitride films the median was 0.8 too, but that range was 0.5 to 1.6, and it predicted the changes between one laboratory's films no better than assuming none. In–Zn and In–Ga–Zn oxides read 0.45 to 0.75, and no oxide of Hf or Zr could be checked. Other temperatures are nearly unchecked, and the cold values can be much lower still, as Si₃N₄'s was at 100 K.", "numerical_tests": "In tests on three to fourteen oxide cells each, other k-points, a higher cutoff or HSE06 moved the value at 300 K by under 2%. Twice the atoms moved Al₂O₃'s by 2%, and SiO₂'s by −1 ± 8%. VASP's force constants, with our own sum, agreed within 3% in two cells.", "at_300_k_w_per_m_k": 1.02, "its_standard_error_over_the_cells": 0.007, "by_cell_at_300_k_w_per_m_k": {"1": 1.01, "2": 1.05, "3": 1.02, "4": 1.01, "5": 1.0, "6": 1.01}, "thermal_diffusivity_at_300_k_mm2_per_s": 0.405, "by_temperature_w_per_m_k": {"100 K": 0.488, "150 K": 0.697, "200 K": 0.844, "250 K": 0.946, "300 K": 1.02, "400 K": 1.1, "500 K": 1.15, "600 K": 1.17}}, "minimum_thermal_conductivity": {"method": "Cahill and Pohl's formula, for comparison, with the speeds of sound from Voigt's averages of VASP's r²SCAN+rVV10 elastic constants. For those a learned potential proposed how the ions follow a strain.", "known_error": "For about 75 oxides and nitrides, the value at 300 K was a median 1.0 times the measured one, and 0.7 to 1.6 for eight in ten. Such cells' Young's moduli average about a fifth under the measured ones, so the speeds are probably a tenth low.", "longitudinal_and_transverse_speeds_km_per_s": [5.84, 2.95], "at_300_k_w_per_m_k": 1.0, "at_high_temperature_w_per_m_k": 1.2}, "thermodynamics": {"method": "Our harmonic sums over the same r²SCAN+rVV10 modes of our DFT code, at constant volume.", "known_error": "They weren't checked against measurements. They leave out anharmonicity, expansion, the glass transition and the configurational entropy.", "heat_capacity_j_per_g_k": {"100 K": 0.174, "150 K": 0.274, "200 K": 0.35, "250 K": 0.406, "300 K": 0.446, "400 K": 0.495, "500 K": 0.523, "600 K": 0.539}, "vibrational_entropy_at_300_k_j_per_k_and_mole_of_atoms": 19.2, "zero_point_energy_mev_per_atom": 66.7}, "vibrations": {"method": "Our sums over the same harmonic r²SCAN+rVV10 modes and Allen–Feldman diffusivities of our DFT code, with the cells pooled. A participation ratio is 1 where all atoms share a mode's energy equally.", "known_error": "They weren't checked against measurements. In four cells of various glasses, VASP's wavenumbers agreed within about 5 cm⁻¹ (root mean square). So small a cell describes the lowest band poorly, and overstates a localised mode's participation ratio.", "columns": ["per cent of the modes", "their mean diffusivity in mm²/s", "per cent of the conductivity at 300 K", "their mean participation ratio at Γ", "per cent of the infrared intensity at Γ, by the Born charges of every cell"], "by_wavenumber_per_cm": {"0 to 50": [1.1, 1.211, 4.5, 0.21, 0.1], "50 to 100": [5.5, 0.637, 11.2, 0.24, 0.8], "100 to 150": [8.9, 0.505, 14.0, 0.31, 1.8], "150 to 200": [9.2, 0.468, 13.1, 0.38, 4.5], "200 to 250": [9.4, 0.431, 11.8, 0.43, 7.2], "250 to 300": [9.2, 0.371, 9.5, 0.45, 12.0], "300 to 350": [8.8, 0.335, 7.8, 0.44, 16.7], "350 to 400": [8.1, 0.342, 6.9, 0.41, 16.7], "400 to 450": [7.9, 0.339, 6.2, 0.4, 12.9], "450 to 500": [7.4, 0.304, 4.8, 0.37, 9.6], "500 to 550": [6.8, 0.281, 3.7, 0.33, 6.6], "550 to 600": [5.1, 0.276, 2.5, 0.31, 4.3], "600 to 650": [3.3, 0.247, 1.3, 0.29, 2.4], "650 to 700": [3.4, 0.266, 1.3, 0.29, 1.1], "700 to 750": [3.2, 0.229, 0.9, 0.21, 1.5], "750 to 800": [2.0, 0.165, 0.4, 0.12, 1.2], "800 to 850": [0.7, 0.11, 0.1, 0.06, 0.6], "850 to 900": [0.1, 0.102, 0.0, null, 0.0]}}, "dielectric_response": {"method": "Perturbation theory in r²SCAN+rVV10 by our DFT code, on a shifted 2×2×2 mesh, with the ions' part from the harmonic modes at Γ. One soft mode can dominate that part in a cell, so these are medians over every cell.", "known_error": "These weren't themselves checked against measurements. In 356 oxide cells both constants were a median 2% above those of a method in VASP, whose static constant erred by about 25% against measured oxides. That one was 1.6 to 1.8 times too high for five of nine films with much La or Zr, and only 0.4 to 0.6 of the four highest measured constants, those of Nb₂O₅, SrTa₂O₆, LaLuO₃ and a bismuth borate.", "electronic_dielectric_constant": 4.74, "static_dielectric_constant": 24.9, "mean_born_charges_e": {"La": 4.37, "O": -2.6, "Zr": 5.16}}, "notes_on_the_results": {"remarks": ["2 of the 6 melts showed Bragg peaks at first, and ended amorphous only when cooled again, faster."]}, "run_times": ["r²SCAN+rVV10 relaxation, perturbation theory with a field and Allen–Feldman sums in our DFT code, 6 runs (98 to 103 atoms): 531 to 638 s each on 16 vCPUs (AMD EPYC)."]}